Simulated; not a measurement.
{"formula": "K2RaTa2O7", "space_group": "I4/mmm", "property": "refractive index and optical absorption", "method": {"name": "r²SCAN by independent particles, moved to HSE06's gap, without excitons, local fields, phonons or spin–orbit coupling", "program": "dft", "known_error": "In our tests on 54 crystals with direct gaps over 1.2 eV, it missed the refractive index measured below the gap by 3% on average, while Abbe numbers were about a quarter too high, and absorption near the edge was often only half the measured."}, "notes": ["The onsets share the error of HSE06's gap. In our tests on 25 oxides of early transition metals to which it gave 2 to 4 eV, HSE06 missed the measured gap, mostly an edge of absorption, by 0.4 eV on average, and was usually too wide.", "The remaining notes are on the crystal's structure and ground state.", "Nearly all the compounds of Ra from which the hull is built are copies of like elements' compounds, so a missing competing phase is likelier than usual.", "The gap in r²SCAN is typically 20 to 30% too narrow, by our tests.", "With spin–orbit coupling a gap in r²SCAN is usually too narrow, so it needn't be nearer the real one than the gap without."], "caution": "Some of these results are doubtful; see the notes after them.", "values": {"refractive_index_at_long_wavelengths": 1.98, "electronic_permittivity": 3.9, "refractive_index_at_589_nm": 2.02, "refractive_index_at_589_nm_by_polarisation": {"across c": 2.01, "along c": 2.05}, "birefringence_at_long_wavelengths": 0.039, "birefringence_at_589_nm": 0.038, "abbe_number": 31, "onset_of_direct_absorption_at_1_per_μm_eV": 4.72, "onset_above_band_gap_eV": 1.3, "onset_of_direct_absorption_at_10_per_μm_eV": 4.81, "direct_absorption_at_589_nm_per_μm": 0, "efficiency_of_an_ideal_solar_cell_0.5_μm_thick_by_direct_absorption_percent": 0.1}, "structure": {"cell": {"a": 4.031, "c": 22.099}, "sites": [["K", "4e", 0, 0, 0.1932], ["Ra", "2a", 0, 0, 0], ["Ta", "4e", 0, 0, 0.3993], ["O", "2b", 0, 0, 0.5], ["O", "4e", 0, 0, 0.3163], ["O", "8g", 0, 0.5, 0.094]], "relaxed_in": "r²SCAN", "starting_structure": "a guess, made by putting other elements into another crystal's structure, with its cell estimated from like compounds, by learned potentials and a fit to DFT's volumes"}, "ground_state": {"method": "r²SCAN", "program": "dft", "energy_above_hull_meV_per_atom": 0, "magnetic_order": "none"}, "notes_on_the_results": {"notes": ["Every transition is moved up by 0.99 eV, which makes the least direct gap 3.70 eV, as in HSE06. The band gap in HSE06 is 3.43 eV, and without phonons nothing is absorbed between the two.", "The transition across r²SCAN's least direct gap, at Γ, is weak: its Kane energy 2|p|²/m is 0.09 eV, as a mean over polarisations (0.14 across c and 0.00 along c). That is summed over the 2 transitions within about 0.03 eV of the lowest. The first transition at that point whose mean Kane energy is 1 eV or more lies 1.06 eV higher.", "Direct absorption that is under 1 per μm, but can still matter in a thick piece, begins at the least direct gap of 3.70 eV.", "Some polarisation reaches 1 per μm at 4.72 eV, and at 5.24 eV all of them do, a spread of 0.53 eV. By axis, it is first reached at 4.72 eV across c and 5.24 eV along c.", "Up to 11 eV, the mean ε₂, smoothed by 0.1 eV, has a peak of 5.7 at 7.1 eV.", "Spin–orbit coupling, which is left out, narrows the least direct gap by 0.23 eV, and may move the onsets by as much."]}, "run_times": {"this_property": ["HSE06 single point with band energies (12 atoms, 49 k-points, bands at 4 k-points): 17 s on 16 vCPUs (Intel Xeon).", "r²SCAN single point with independent-particle optics, 2 runs (12 atoms, 100 k-points): 16 s (1 k-point for the optics, 35 empty bands) and 2.5 min (54 empty bands, k·p interpolation between the k-points) on 4 vCPUs (Intel Xeon).", "Together these used 16 vCPU-minutes."]}}